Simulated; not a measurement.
{"formula": "CeMg12", "space_group": "I4/mmm", "property": "orbital make-up of the electronic states", "method": {"name": "r²SCAN, with Löwdin's projections of the states", "program": "our DFT code", "known_error": "In our tests on 61 crystals, our DFT code and VASP agreed within 0.05 eV on a centre and 1 point on a share nine times in ten, but another choice of orbitals often changes a share by 10 to 60% of itself, and typically moves a centre by 0.1 eV, or by 0.3 for an early metal's d and 0.7 for a metal's p."}, "notes": ["Our DFT code projects the states on free atoms' orbitals, made orthogonal by Löwdin's method, and our own script averages over energy, so counts and shares are approximate.", "A shell's centre is the mean energy of the middle 80% of its filled states, over all its element's atoms, and its marks are the means around their 10% and 90% points. Its count includes its share of the bonds, so a formally empty shell has one too.", "Energies are from the Fermi level, and states are counted down to −12 eV, or −17 for Ce 5d. A shell may have gaps between its marks, so its centre is a mean and needn't be a level. Weight in a distant band can pull a mark far out, and the centre too.", "Densities of states are of both spins, and are converged to about 5%, except beside narrow peaks and in dips. Those at the Fermi level are averaged over about 0.1 eV, so beside a steep edge they take in its tail.", "The d shell of Ce is wide enough to take in part of the neighbours' states, so its weight in the filled states and at the Fermi level can be too high.", "These states are calculated without spin–orbit coupling, which would split Ce 4f.", "The remaining notes are on the crystal's structure and ground state.", "r²SCAN leaves the 4f electron of trivalent Ce at the Fermi level, which can make an insulator a metal. A partly filled 4f shell has several states in r²SCAN, and a calculation can end in one that is up to 0.1 eV per atom above the lowest.", "r²SCAN can give a metal moments that are too large, or that the real one lacks, and can choose the wrong order."], "caution": "Some of these results are doubtful; see the notes after them.", "values": {"filled_shells": {"Ce 5d": {"electrons_per_atom": 3.1, "centre_eV": -1.18, "lower_mark_eV": -3.3, "upper_mark_eV": -0.2}, "Ce 4f": {"electrons_per_atom": 1.2, "centre_eV": -0.68, "lower_mark_eV": -0.9, "upper_mark_eV": -0.4}}, "states_at_the_fermi_level_per_eV_per_atom": 0.4, "mean_states_per_eV_per_atom_in_ranges_from_the_fermi_level": {"−1.5 to 0 eV": 0.54, "−0.3 to 0 eV": 0.42, "0 to 0.3 eV": 0.57, "0 to 1.5 eV": 0.98}, "shares_at_the_fermi_level_percent": {"Ce 5d": 21, "Ce 4f": 10, "the rest": 69}, "states_at_the_fermi_level_per_eV_per_atom_of_its_element": {"Ce 5d": 1.11, "Ce 4f": 0.52}}, "structure": {"cell": {"a": 10.303, "c": 5.894}, "sites": [["Ce", "2a", 0, 0, 0], ["Mg", "8f", 0.25, 0.25, 0.25], ["Mg", "8i", 0.3524, 0, 0], ["Mg", "8j", 0.2862, 0.5, 0]], "relaxed_in": "r²SCAN", "starting_structure": "a calculated one from the Materials Project"}, "ground_state": {"method": "r²SCAN", "program": "our DFT code", "energy_above_hull_meV_per_atom": 0, "magnetic_order": "antiferromagnetic", "kind_of_order_is_decided_in_this_method": false}, "notes_on_the_results": {"notes": ["Within 1.5 eV of the Fermi level the density of states, per eV and atom and averaged over about 0.1 eV, is highest (1.89) at +1.30 eV. Within 1.5 eV of the Fermi level it is lowest (0.39) at −0.10 eV.", "The rest of the states lies in shells that aren't named, such as most elements' outer s, or in no orbital, as between the atoms. At the Fermi level it is so large that the named shells are a poor description. Most metals' empty p shells aren't projected on, so their neighbours' counts and shares take in part of that weight.", "The remaining notes are on the crystal's structure and ground state.", "The magnetic order is undecided, since the lowest states are too close to rank with confidence."]}, "run_times": {"this_property": ["Our DFT code, r²SCAN single point with density of states (26 atoms, 147 k-points, 720-point k-mesh for the density of states, spin-polarised): 4.9 min on 16 vCPUs (AMD EPYC)."]}}